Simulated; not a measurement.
{"what": "Modifying a surface, as before an etch: OH replaced by Cl, on GaN(0001), with OH on three in four of the top Ga atoms and H₂O on the rest", "coverage": "1 exchange in the cell, which is 1.0 per nm², or 1/12 for each (1×1) cell of the unreconstructed face", "series": "The coverage changes, through 1, 3, 6 and 9 in the cell.", "method": "Plane-wave PAW DFT in our DFT code, with a smooth cutoff centred on 570 eV, a Γ-centred 2×2 mesh, a dipole correction, and Gaussian smearing of 0.02 eV, extrapolated to zero. Slabs and gases were relaxed in r²SCAN+rVV10. RPBE, rev-vdW-DF2 and HSE06 are single points on the r²SCAN+rVV10 structures and lattice, and of those only rev-vdW-DF2 has dispersion. The cell keeps the untreated lattice, so a modified layer can be strained. Energies have no zero-point, thermal or spin–orbit terms, and none is a barrier. Each slab's energy had a search for lower electronic states, spin-polarised ones included (a lighter one in HSE06). Each gas is the lowest of a few shapes, in each functional's own lowest spin, which needn't be the measured ground state.", "starting_surface": "Ga₄₈H₂₄N₄₈O₁₂, over 104.9 Å². The slab was cut from the bulk crystal, with 4 bilayers, and H on three in four of the back's N atoms, which fills its bands. The lowest 2 bilayers and those H are held. The top's arrangement is the lowest in DFT of several that annealing with the learned potential PET-MAD-S proposed. The slab is undoped, so the field of the crystal's spontaneous polarisation isn't screened by carriers.", "search": "Basin hopping with short anneals, on the learned potentials PET-MAD-XS and PET-MAD-S (1.6), which have no spin, tried 3,592 structures, with the added atoms on the surface, in its bonds and beneath it. The lowest structures with other added elements were also tried here, first on a learned potential. The surface's own atoms could move, but none was added or lost beyond the exchange, which fixes only the net composition. A structure didn't count if a molecule had come off (but for a hydride that hydrogen bonds hold), if two like added atoms had bonded, if one lay among the held atoms, or if it stood over 6 Å above the starting top. DFT calculated 16 of them and relaxed 13, with PET-MAD-S choosing the optimiser's steps. The lowest in this cell needn't be the real surface's form, nor one that it can reach.", "known_errors": "This surface's values haven't been checked against measurements. On elemental metals, r²SCAN+rVV10 overbound 14 measured adatoms by a mean 12% of their bonds (0.41 eV), and RPBE erred by 5%. Against nine measured enthalpies of reactions among main-group gases, the bare electronic energies were off by a mean 2% (0.16 eV) in r²SCAN+rVV10, 8% in RPBE, 5% in rev-vdW-DF2 and 2% in HSE06. Against four of tungsten's fluorides, which also lack spin–orbit coupling, r²SCAN+rVV10 overbound by a mean 7% (0.9 eV). Removal energies haven't been checked against measurements, and aren't etch rates. They can jump by several eV between coverages, with how well the hole heals. Of about 1,600 whose remaining atoms another calculation also reached, a fifth were over 10% lower with the rest in its lowest known form. RPBE's removal energies can be far below the others'. In one test each on Si, TiN and HfO₂, relaxing the slabs in RPBE at its own volume raised them by 1, 5 and 19% (up to 0.65 eV), which closed under a fifth of that difference. A second search, twice as hard and from another seed, ended over 0.05 eV a cell above or below the first in 3 of 78 plain overlayers, and in 33 of 76 rebuilt layers. Those 33 differed by a median 3% of the mean reaction energy (0.04 eV), and four by over 10%. On the same structures and one k-point, VASP differed from our DFT code by a mean 0.7% in both 173 reaction energies (0.01 eV) and 100 removal energies (0.03 eV).", "lowest_structure_in_r²SCAN+rVV10": "The added atoms lie on the surface, and break none of its back bonds.", "reaction_energies_eV (negative is downhill)": [{"reaction": "OH(surface) + HCl(g) → Cl(surface) + H₂O(g)", "mean_from_the_starting_surface": {"r²SCAN+rVV10": -0.66, "RPBE": -0.48, "rev-vdW-DF2": -0.61, "HSE06": -0.62}, "methods_on_its_sign": "they agree"}, {"reaction": "OH(surface) + 1/2 Cl₂(g) → Cl(surface) + 1/2 O₂(g) + 1/2 H₂(g)", "mean_from_the_starting_surface": {"r²SCAN+rVV10": 0.87, "RPBE": 0.98, "rev-vdW-DF2": 0.96, "HSE06": 1.02}, "methods_on_its_sign": "they agree"}], "the_modified_layer": {"about": "All in r²SCAN+rVV10, as means over each group. For the surface's own atoms, two numbers are the values before and after the modification. Bonds are judged by distance. A back bond joins two of the starting surface's atoms, other than H and terminal groups, and counts as broken once it's 25% longer or another atom has gone into it. ICOHP (more negative for a stronger covalent bond, and not a bond energy) and the bond order ICOBI come from our DFT code's own, still provisional projection, and compare only between bonds of the same elements. Bader's charges are left out where their basins are in doubt. Löwdin's depend on the projection, and show only trends.", "added_atoms": [{"atoms": "1 Cl, bonded to 1 Ga", "height_over_those_Å": 2.2, "Bader_charge_e": -0.65, "Löwdin_charge_e": -0.29, "Cl–Ga": {"length_Å": 2.206, "ICOHP_eV": -6.36, "ICOBI": 0.78}}], "lowest_and_highest_added_atom_over_the_starting_top_Å": [-0.13, -0.13], "mean_distance_to_the_nearest_like_added_atom_Å": {"Cl": 11.01}, "the_surface's_atoms": [{"atoms": "1 Ga, bonded to 1 Cl of the added atoms", "rise_Å": -0.01, "Bader_charge_e": [1.74, 1.66], "change_of_Löwdin_charge_e": -0.14, "back_bonds_an_atom": {"before": 3.0, "kept": 3.0}, "kept_back_bonds": {"to": "N", "length_Å": [1.95, 1.943], "ICOHP_eV": [-5.61, -5.65], "ICOBI": [0.655, 0.672]}}], "broken_back_bonds_in_the_cell": 0}, "levels_eV": {"about": "The edges are the highest filled and lowest empty levels on the mesh, from the vacuum over the top face. The whole slab's are often states of its untreated back, so the upper half's take only levels with a third or more of their weight above about the starting slab's middle, and can jump by 1 eV or more as a level crosses that share. They are a thin slab's, which may be surface states, and aren't the bulk's ionisation energy or electron affinity.", "edges": {"r²SCAN+rVV10": {"before": {"whole_slab": [-6.54, -3.9], "upper_half": [-6.54, -3.06]}, "after": {"whole_slab": [-6.67, -4.02], "upper_half": [-6.67, -3.18]}}, "HSE06": {"before": {"whole_slab": [-7.14, -3.73], "upper_half": [-7.14, -2.93]}, "after": {"whole_slab": [-7.27, -3.84], "upper_half": [-7.27, -3.05]}}}, "rise_of_the_vacuum_level_over_the_held_atoms'_potential": {"r²SCAN+rVV10": 0.12, "RPBE": 0.12, "rev-vdW-DF2": 0.12, "HSE06": 0.12}}, "other_structures": {"others_that_r²SCAN+rVV10_relaxed_to_within_0.01_to_0.2_eV_a_cell": 5}, "structure": {"about": "Relaxed in r²SCAN+rVV10, in Cartesian Å, and without its 81 deepest atoms.", "cell": [[11.006, 0.0, 0.0], [-5.503, 9.531, 0.0], [0.0, 0.0, 31.0]], "added": ["Cl 7.39 0.05 13.60"], "others": ["H 7.02 2.86 13.74", "H -1.31 4.53 13.71", "H 9.71 2.03 13.69", "H 4.44 0.89 13.66", "H 4.20 8.55 13.64", "H 1.46 5.67 13.64", "H -1.23 7.22 13.61", "H 7.40 5.31 13.46", "H 1.03 2.40 13.45", "H 3.74 5.52 13.42", "H 2.71 2.33 13.42", "H 5.41 5.66 13.40", "H -4.57 8.75 13.40", "H -2.89 8.66 13.40", "O 1.88 2.88 13.22", "O 4.62 5.07 13.20", "O 7.64 3.37 13.20", "O -3.70 9.24 13.20", "O 4.22 1.71 13.20", "O 7.04 6.18 13.19", "O -0.71 5.09 13.19", "O -1.36 8.09 13.19", "O 2.22 6.05 13.18", "O -0.52 1.80 13.18", "O 4.92 8.11 13.17", "Ga 1.86 6.33 11.40", "Ga 1.83 9.53 11.40", "Ga -0.92 4.78 11.39", "Ga -0.96 7.93 11.39", "Ga 7.36 3.18 11.39", "Ga 4.57 1.59 11.39", "Ga -0.90 1.61 11.39", "Ga 7.33 6.33 11.38", "Ga 4.61 7.97 11.37", "Ga 1.83 3.17 11.31", "Ga 4.60 4.80 11.29", "Ga -3.66 9.50 11.28", "N 0.90 7.92 10.80", "N 6.41 1.59 10.78", "N 9.16 0.03 10.75", "N 3.67 3.20 10.75", "N -1.82 3.19 10.73", "N 0.92 4.76 10.73", "N -1.85 6.35 10.72", "N 0.93 1.57 10.71", "N 3.67 0.01 10.71", "N 3.68 6.39 10.71", "N 6.42 4.74 10.70", "N 6.43 7.92 10.69"]}, "run_times": ["r²SCAN+rVV10 relaxation of the starting surface in our DFT code, with other functionals' single points (132 atoms): 542 s on 16 vCPUs (AMD EPYC).", "r²SCAN+rVV10 relaxations of a gas in our DFT code, with other functionals' single points, 5 runs (2 to 3 atoms): 29 to 800 s each on 8 vCPUs (AMD EPYC).", "r²SCAN+rVV10 relaxations with the treatment undone, in our DFT code (132 atoms): 484 s on 16 vCPUs (Intel Xeon 6975P-C).", "HSE06 single points in our DFT code, from r²SCAN+rVV10's states, 2 runs (131 to 132 atoms): 793 to 1,679 s each on 32 vCPUs (AMD EPYC, AMD EPYC 9755).", "basin hopping on the learned potentials PET-MAD-XS and PET-MAD-S (1.6), 2 runs (131 atoms): 1,916 to 2,725 s each on 16 vCPUs (AMD EPYC).", "r²SCAN+rVV10 relaxations of a coverage's candidates in our DFT code, with other functionals' single points (131 atoms): 2,066 s on 16 vCPUs (AMD EPYC).", "relaxations with a learned potential, and not DFT (131 atoms): 1 s on one shared H100.", "a look for atoms to remove, on the learned potential PET-MAD-S (1.6): 1 s on 16 vCPUs (AMD EPYC 9755)."]}